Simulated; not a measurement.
{"formula": "CuGaCr4Se8", "space_group": "F-43m", "property": "magnetic ground state among collinear orders", "method": {"name": "r²SCAN", "program": "dft", "known_error": "On metals of V to Ni other than oxides and halides in our tests, it told rightly whether a magnet has a net moment or is an antiferromagnet in 82 of 96, made strong magnets' net moments 14% too large on average, and gave moments to 13 of 22 that have no magnetic order. Its competing phases and elements may have used one too. Put on one zero, their energies agreed within 0.13 meV per atom in nine of ten, but about one magnetic run in fifty ended in another state."}, "notes": ["The moments are spins alone, and a site's is that within a sphere whose radius is about 0.4 of its atom's shortest bond.", "A label such as Se1 counts that element's sites, in the structure's order.", "In our tests r²SCAN made most magnetic metals' net moments too large, a few by over half. A weak moment can be several times too large, and even a large one may not be real."], "caution": "Some of these results are doubtful; see the notes after them.", "structure": {"cell": {"a": 10.495}, "sites": [["Cu", "4a", 0, 0, 0], ["Ga", "4c", 0.25, 0.25, 0.25], ["Cr", "16e", 0.629, 0.629, 0.629], ["Se", "16e", 0.3839, 0.3839, 0.3839], ["Se", "16e", 0.8672, 0.8672, 0.8672]], "relaxed_in": "r²SCAN", "starting_structure": "a calculated one from the Materials Project"}, "values": {"magnetic_order": "ferromagnetic", "kind_of_order_is_decided_in_this_method": false, "net_moment_μB_per_formula_unit": 12.0, "magnetisation_T": 0.48, "site_moments_μB": {"Cu": -0.09, "Ga": 0.03, "Cr": 2.91, "Se1": -0.06, "Se2": -0.11}, "list_of_orders": [{"order": "parallel spins", "energy_meV_per_magnetic_atom": 0}, {"order": "spins opposed in none of the Cr–Cr pairs at 3.59 Å and 2/3 at 3.83 Å", "energy_meV_per_magnetic_atom": 3.4}, {"order": "spins opposed in half of the Cr–Cr pairs at 3.59 Å and none at 3.83 Å", "energy_meV_per_magnetic_atom": 16.7}, {"order": "spins opposed in 2/3 of the Cr–Cr pairs at 3.59 Å and none at 3.83 Å", "energy_meV_per_magnetic_atom": 22}]}, "ground_state": {"method": "r²SCAN", "program": "dft", "energy_above_hull_meV_per_atom": 0}, "notes_on_the_results": {"notes": ["By their coarse meshes of k-points, the list's energies can be several meV off.", "The magnetic order is undecided, since the lowest states are too close to rank with confidence. One of them has opposed spins and no net moment, and the values are for another.", "This is the lowest state found from eight collinear starts. The list's distances and energies, per Cr, are from rougher runs with fewer k-points, on the structure relaxed from parallel spins. With the two compared states relaxed and with the full k-points, the best other state lies 3.0 meV per Cr higher. The gap depends on the order: in r²SCAN and on the same k-points, another state, with opposed spins and no net moment, has a gap of 0.59 eV. The list leaves out further states, from +33 up.", "It is a half-metal, with its gap in the majority spin.", "The ground state's bands, in r²SCAN, touch or overlap only slightly, and that functional can close a real gap."]}}